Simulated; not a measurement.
{"subject": "a clean grain boundary", "material": "Au (fcc)", "boundary": "Σ3 (112)[1-10] symmetric tilt boundary", "method": "Plane-wave PAW DFT in our DFT code, at 0 K, without vibrations or spin–orbit coupling. The cell is a periodic bicrystal of 34 atoms, with two equivalent boundaries about 15 Å apart. r²SCAN relaxed its atoms (to 0.01 eV/Å, from a shaken start in place of the program's test for saddles) and its third vector, with the other two held at r²SCAN's bulk lattice. The boundary's energy is the bicrystal's excess over the perfect crystal, on the same k-points in the plane. The work of separation is the energy to part one boundary into two faces in the same repeat, so it has no plastic work and no larger reconstruction. The faces are as the cut leaves them, and may keep part of the boundary. r²SCAN relaxed the faces on a coarser mesh, and their energy is on the bicrystal's. The values in PBEsol and RPBE are single points on r²SCAN's structures, scaled evenly to each method's own bulk volume. The bicrystal's mesh has 156 k-points, a Gaussian smearing of 0.15 eV is extrapolated to none, and the smooth cutoff's middle is 450 eV in r²SCAN, 450 eV in PBEsol and 450 eV in RPBE. The search for lower electronic states was on for these energies.", "search": "Potentials only proposed the structures. 1,509 trials, many with annealing, varied the grains' slide and the boundary's number of atoms, in repeats of up to 4 coincidence cells. Most ran on the learned potential NEP89, and the learned potential PET-MAD ranked the best. The first two searches, which were independent, ended on the same energy. r²SCAN relaxed 2 candidates, and this is the lowest that ended soundly, or the simplest within 0.003 J/m² plus 0.7% of it. The cut is the weakest that the potential found among 14 flat and wavy ones.", "lab_check": "This sort missed its lab check, of clean boundaries in metals. The median of three of our higher-energy boundaries stood for a polycrystal. The energies were measured hot, and ours are at 0 K. Works of separation are unchecked.", "our_tests": "These are of samples from all our crystals. Of 62 boundaries searched again, about three times as long and from other seeds, 4 fell by 3 to 5% in energy and no other by over 1%. In 30, grains 1.7 times as thick changed the energy by 1.3% on average (at most 6.5%), and the excess volume by 0.03 Å (10% of its mean). Relaxing 13 again, with no symmetry and the program's own tolerances and test for saddles, left 12 within 0.5%, while one grain of the other transformed. On six, VASP's r²SCAN was within 3% of our DFT code's in the work of separation, and in the energy within 4%, or 0.003 J/m² for a twin of 0.02.", "doubts": ["Some of these results are doubtful; see the notes after them."], "geometry": {"relation": "The upper grain is the lower one turned by 180° about the boundary's normal.", "disorientation_deg": 60.0, "lower_grain's_directions": {"x": "[1-10]", "y": "[11-1]"}, "r²SCAN_lattice_constants_A": [4.124, 4.124, 4.124], "in_series": ["symmetric tilt about [1-10], at 70.5° (the tilt angle, which is 0° on (001))", "symmetric tilt about [-111], at 60.0° (the tilt angle, which is 0° on (110))", "the misorientation of the (111) twin, on other planes through [1-10], at 90.0° (the plane's inclination to (111))"]}, "boundary_energy_J_m2": {"r²SCAN": 0.202, "PBEsol": 0.302, "RPBE": 0.165}, "work_of_separation_J_m2": {"r²SCAN": 1.8, "PBEsol": 2.01, "RPBE": 1.06}, "agreement": "The methods agree on the sign of the boundary's energy, and span 68% of r²SCAN's value. The methods agree on the sign of the work of separation, and span 53% of r²SCAN's value.", "r²SCAN_plain_faces": {"about": "r²SCAN relaxed the perfect crystal's slab, 14 Å thick or more and in its smallest repeat, at the flat cut on this plane that the potential found weakest. Where the grains' planes differ, it's the mean of their two slabs. The work to those faces is the work of that cleaving less the boundary's energy.", "work_of_cleaving_the_perfect_crystal_J_m2": 1.99, "work_of_separation_to_those_faces_J_m2": 1.79}, "r²SCAN_form": {"about": "A bond joins atoms within 3.52 Å. An atom is disturbed if its nearest shells, of twelve or more atoms, lie, as a root mean square, over a tenth of the shortest bond from their places in either grain. A hole's radius is the distance from its middle to the nearest nucleus. Counts are for one boundary.", "excess_volume_A3_per_A2": 0.23, "repeat_in_coincidence_cells": 1, "repeat's_area_A2": 20.8, "the_boundary's_plane_is": "a glide plane", "disturbed_atoms_per_nm2": 28.8, "net_bonds_missing_per_nm2": 19.2, "bonds_cut_in_separation_per_nm2": 28.8, "shortest_distances_A": {"bicrystal": {"Au–Au": 2.81}, "bulk": {"Au–Au": 2.92}}, "roomiest_hole's_radius_A": {"bicrystal": 2.2, "bulk": 2.06}}, "r²SCAN_sites": {"about": "The 3 most disturbed of the boundary's unlike sites, and then the bulk's.", "columns": ["element", "height_over_the_boundary_A", "in_each_repeat", "bonds", "shortest_bond_A", "mean_bond_A", "voronoi_volume_A3", "bader_charge_e"], "rows": [["Au", 0.56, 2, 10, 2.81, 2.88, 18.6, -0.01], ["Au", 1.47, 2, 11, 2.81, 2.87, 17.6, -0.01], ["Au", 2.11, 2, 11, 2.87, 2.93, 18.8, 0.01], ["Au", "bulk", null, 12, 2.92, 2.92, 17.5, 0.0]]}, "r²SCAN_structure": {"about": "The relaxed bicrystal, in Cartesian Å. One boundary lies at z = 14.54, and the other at about 0.", "cell": [[2.916, 0.0, 0.0], [0.0, 7.144, 0.0], [0.0, 0.0, 29.086]], "atoms": ["Au 1.46 6.39 0.56", "Au 0.00 4.09 1.47", "Au 1.46 1.71 2.11", "Au 0.00 6.55 3.07", "Au 1.46 4.15 3.95", "Au 0.00 1.77 4.72", "Au 1.46 6.56 5.59", "Au 0.00 4.16 6.44", "Au 1.46 1.79 7.27", "Au 0.00 6.56 8.10", "Au 1.46 4.16 8.95", "Au 0.00 1.80 9.83", "Au 1.46 6.56 10.59", "Au 0.00 4.17 11.48", "Au 1.46 1.87 12.43", "Au 0.00 6.62 13.07", "Au 1.46 4.33 13.98", "Au 1.46 0.76 15.10", "Au 0.00 3.05 16.02", "Au 1.46 5.44 16.65", "Au 0.00 0.60 17.61", "Au 1.46 2.99 18.49", "Au 0.00 5.37 19.26", "Au 1.46 0.59 20.13", "Au 0.00 2.98 20.98", "Au 1.46 5.36 21.81", "Au 0.00 0.59 22.64", "Au 1.46 2.98 23.50", "Au 0.00 5.35 24.37", "Au 1.46 0.58 25.13", "Au 0.00 2.97 26.02", "Au 1.46 5.28 26.98", "Au 0.00 0.52 27.61", "Au 1.46 2.82 28.52"]}, "notes_on_the_results": {"doubts": ["So small an energy is sensitive to the k-points. "]}, "run_times": ["search for the boundary's low forms, on the learned potential NEP89 (in LAMMPS) and the learned potential PET-MAD, 2 runs: 271 to 358 s each on 16 vCPUs (AMD EPYC).", "r²SCAN relaxation of the bulk, in our DFT code (1 atoms): 11 s on 16 vCPUs (AMD EPYC).", "r²SCAN relaxation of one form of the boundary, with single points of it and of the perfect crystal, in our DFT code, 2 runs (30 to 34 atoms): 115 to 157 s each on 8 vCPUs (AMD EPYC).", "r²SCAN single points of the bicrystal and the perfect crystal, in our DFT code (34 atoms): 1,065 s on 16 vCPUs (Intel Xeon 6975P-C).", "search for the weakest cut, on the learned potential PET-MAD (34 atoms): 32 s on 16 vCPUs (AMD EPYC).", "r²SCAN relaxation and single point of the cleaved cell, in our DFT code (34 atoms): 1,032 s on 16 vCPUs (AMD EPYC 9755).", "PBEsol relaxation of the bulk, in our DFT code (1 atoms): 11 s on 16 vCPUs (AMD EPYC).", "PBEsol single points of the bicrystal and the perfect crystal, in our DFT code (34 atoms): 1,717 s on 8 vCPUs (Intel Xeon).", "PBEsol single point of the cleaved cell, in our DFT code (34 atoms): 249 s on 16 vCPUs (AMD EPYC).", "RPBE relaxation of the bulk, in our DFT code (1 atoms): 11 s on 16 vCPUs (AMD EPYC).", "RPBE single points of the bicrystal and the perfect crystal, in our DFT code (34 atoms): 1,808 s on 8 vCPUs (Intel Xeon).", "RPBE single point of the cleaved cell, in our DFT code (34 atoms): 466 s on 16 vCPUs (Intel Xeon).", "search for the perfect crystal's weakest flat cut, on the learned potential PET-MAD (17 atoms): 21 s on 8 vCPUs (AMD EPYC).", "r²SCAN relaxation and single point of the cleaved cell, in our DFT code (17 atoms): 464 s on 8 vCPUs (Intel Xeon)."]}